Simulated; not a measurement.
{"formula": "Nb2CrMn3", "space_group": "R-3m", "property": "magnetic moments under pressure", "method": {"name": "r²SCAN, from cells of slightly less and more volume with the shape and atoms relaxed, at 0 K", "program": "dft", "known_error": "In our tests of r²SCAN on three strongly magnetic metals, the net moment's fall with pressure was within 12% of the measured one in two of them, but three times too small in YFe₂, and in 29 crystals whose d ln m/d ln V was 1 or more, another meta-GGA found no magnetic order in half, and typically differed by a factor of two in the rest."}, "notes": ["r²SCAN can give V, Cr or Mn moments that are too large, or that the real metal lacks, and may then make it far too soft. In one test, on ten metals in which a third or more of the atoms were of those elements and had at least 1 μB, three bulk moduli were 24 to 43% below the measured ones, and the rest within 18%.", "The remaining notes are on the crystal's structure and ground state.", "r²SCAN puts the magnetic metals Cr, Fe and Co too low in energy beside many of their compounds, so one that has been made can seem unstable, most of all where that element is among its competing phases.", "r²SCAN can give a metal moments that are too large, or that the real one lacks, and can choose the wrong order."], "structure": {"cell": {"a": 5.013, "c": 11.71}, "sites": [["Nb", "6c", 0, 0, 0.3747], ["Cr", "3a", 0, 0, 0], ["Mn", "9d", 0.5, 0, 0.5]], "relaxed_in": "r²SCAN", "starting_structure": "a calculated one from the Alexandria database"}, "values": {"log_moment_slope_with_log_volume": 2.74, "hydrostatic_bulk_modulus_GPa": 131}, "ground_state": {"method": "r²SCAN", "program": "dft", "energy_above_hull_meV_per_atom": 48, "magnetic_order": "ferrimagnetic"}, "notes_on_the_results": {"notes": ["With 2% less and more volume (steps of 0.02 in ln V), and the shape and atoms relaxed, in the same magnetic order, the pressure changes by +2.77 and −2.46 GPa, which is a bulk modulus of 131 GPa. Each 1% of volume changes a by 0.32% and c by 0.37%.", "The integral of the spin density's size, which is 1.78 μB per atom, changes by −5.44% when squeezed and by +5.51% when stretched, so d ln m/d ln V is 2.74. The net moment changes by −0.089 and +0.066 μB per formula unit."]}, "run_times": {"this_property": ["r²SCAN relaxation in a fixed cell, 5 runs (6 atoms, 10×10×10 k-mesh, spin-polarised): from 10 s (1 step) to 14 s (3 steps) on 16 vCPUs (AMD EPYC), summing to 63 s."]}}